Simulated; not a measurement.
{"formula": "C16H18", "space_group": "P2_1/c", "property": "electric field gradients and quadrupole couplings", "method": {"name": "r²SCAN+rVV10", "program": "dft", "known_error": "In our tests on 74 crystals, 83 quadrupole couplings of various elements lay typically 10% from the measured ones, and within 25% four times in five, though small ones can be far off."}, "notes": ["The gradients are for atoms at rest. Vzz is the tensor's principal value of largest size. A coupling is the size of eQVzz/h, for the isotope's tabulated quadrupole moment Q (Stone, IAEA, INDC(NDS)-0833, 2021). A site's number counts its element's sites in the structure's order.", "Our tests had no ²H. Where water or a CH₃, NH₃ or NH₄ group turns, a measured coupling is an average, and can be far smaller.", "The remaining notes are on the crystal's structure and ground state.", "In a crystal of molecules, the gap in r²SCAN+rVV10 was typically 35 to 45% narrower than by G₀W₀ in our tests."], "caution": "Some of these results are doubtful; see the notes after them.", "values": {"sites": {"C1": {"Vzz_1e21_V_per_m2": -0.7, "asymmetry": 0.49}, "C2": {"Vzz_1e21_V_per_m2": 0.56, "asymmetry": 0.95}, "C3": {"Vzz_1e21_V_per_m2": 2.71, "asymmetry": 0.15}, "C4": {"Vzz_1e21_V_per_m2": 3.12, "asymmetry": 0.21}, "C5": {"Vzz_1e21_V_per_m2": 2.84, "asymmetry": 0.24}, "C6": {"Vzz_1e21_V_per_m2": 2.68, "asymmetry": 0.28}, "C7": {"Vzz_1e21_V_per_m2": 2.74, "asymmetry": 0.21}, "C8": {"Vzz_1e21_V_per_m2": 3.2, "asymmetry": 0.05}, "H1": {"Vzz_1e21_V_per_m2": 2.73, "asymmetry": 0.03, "Vzz_axis": "towards a neighbouring C", "isotope": "2H", "quadrupole_coupling_size_MHz": 0.188, "highest_NQR_line_MHz": 0.143}, "H2": {"Vzz_1e21_V_per_m2": 2.87, "asymmetry": 0.07, "Vzz_axis": "towards a neighbouring C", "isotope": "2H", "quadrupole_coupling_size_MHz": 0.199, "highest_NQR_line_MHz": 0.152}, "H3": {"Vzz_1e21_V_per_m2": 2.69, "asymmetry": 0.02, "Vzz_axis": "towards a neighbouring C", "isotope": "2H", "quadrupole_coupling_size_MHz": 0.186, "highest_NQR_line_MHz": 0.14}, "H4": {"Vzz_1e21_V_per_m2": 2.71, "asymmetry": 0.03, "Vzz_axis": "towards a neighbouring C", "isotope": "2H", "quadrupole_coupling_size_MHz": 0.187, "highest_NQR_line_MHz": 0.141}, "H5": {"Vzz_1e21_V_per_m2": 2.88, "asymmetry": 0.06, "Vzz_axis": "towards a neighbouring C", "isotope": "2H", "quadrupole_coupling_size_MHz": 0.199, "highest_NQR_line_MHz": 0.152}, "H6": {"Vzz_1e21_V_per_m2": 2.7, "asymmetry": 0.03, "Vzz_axis": "towards a neighbouring C", "isotope": "2H", "quadrupole_coupling_size_MHz": 0.187, "highest_NQR_line_MHz": 0.141}, "H7": {"Vzz_1e21_V_per_m2": 2.88, "asymmetry": 0.06, "Vzz_axis": "towards a neighbouring C", "isotope": "2H", "quadrupole_coupling_size_MHz": 0.199, "highest_NQR_line_MHz": 0.152}, "H8": {"Vzz_1e21_V_per_m2": 2.87, "asymmetry": 0.06, "Vzz_axis": "towards a neighbouring C", "isotope": "2H", "quadrupole_coupling_size_MHz": 0.198, "highest_NQR_line_MHz": 0.151}, "H9": {"Vzz_1e21_V_per_m2": 2.89, "asymmetry": 0.06, "Vzz_axis": "towards a neighbouring C", "isotope": "2H", "quadrupole_coupling_size_MHz": 0.2, "highest_NQR_line_MHz": 0.153}}}, "structure": {"cell": {"a": 5.556, "b": 8.461, "c": 12.261, "beta": 92.48}, "sites": [["C", "4e", 0.0227, 0.1368, 0.1281], ["C", "4e", 0.0709, 0.5053, 0.4485], ["C", "4e", 0.0936, 0.5801, 0.1788], ["C", "4e", 0.1352, 0.6614, 0.277], ["C", "4e", 0.248, 0.5972, 0.0932], ["C", "4e", 0.3351, 0.7612, 0.2864], ["C", "4e", 0.4451, 0.6984, 0.1035], ["C", "4e", 0.4875, 0.7191, 0.7005], ["H", "4e", 0.0328, 0.2468, 0.0813], ["H", "4e", 0.061, 0.0021, 0.3293], ["H", "4e", 0.0598, 0.1079, 0.9051], ["H", "4e", 0.2061, 0.1076, 0.1575], ["H", "4e", 0.2137, 0.5314, 0.018], ["H", "4e", 0.2618, 0.5262, 0.4705], ["H", "4e", 0.3726, 0.6752, 0.8621], ["H", "4e", 0.3603, 0.1395, 0.7899], ["H", "4e", 0.4353, 0.214, 0.4633]], "relaxed_in": "r²SCAN+rVV10", "starting_structure": "a measured one from the Crystallography Open Database"}, "ground_state": {"method": "r²SCAN+rVV10", "program": "dft", "energy_above_hull_meV_per_atom": 107, "magnetic_order": "none"}, "notes_on_the_results": {"notes": ["Where the asymmetry is near 1, Vzz's sign and axis say little.", "The remaining notes are on the crystal's structure and ground state.", "Its volume ends 10% smaller than in the measured structure from which it began. The calculation leaves out thermal and zero-point expansion."]}, "run_times": {"this_property": ["r²SCAN+rVV10 single point with electric field gradients (68 atoms, 72 k-points): 15 s on 16 vCPUs (Intel Xeon)."]}}